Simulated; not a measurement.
{"formula": "AgCu2PdF8", "space_group": "C2/m", "property": "orbital make-up of the electronic states", "method": {"name": "r²SCAN+U (U = 3 eV on Cu), with Löwdin's projections of the states", "program": "our DFT code", "known_error": "In our tests on eleven compounds of Cr to Ni, VASP's U, which acts on other orbitals than our DFT code's, gave the d states 1 to 9 points more of the valence edge, in one made the lowest empty state another band's, and moved the d states' centre up by up to 0.4 eV and the anion's p down by up to 0.6 in the five where those were compared, while another choice of orbitals often changes a share by 10 to 60% of itself."}, "notes": ["Our DFT code projects the states on free atoms' orbitals, made orthogonal by Löwdin's method, and our own script averages over energy, so counts and shares are approximate.", "A shell's centre is the mean energy of the middle 80% of its filled states, over all its element's atoms, and its marks are the means around their 10% and 90% points. Its count includes its share of the bonds, so a formally empty shell has one too.", "What a shell has below the lowest energy that is counted, as in the 2s bands of N, O and F, is left out, so its count can be short.", "Energies are from the Fermi level, and states are counted down to −12 eV. A shell may have gaps between its marks, so its centre is a mean and needn't be a level. Weight in a distant band can pull a mark far out, and the centre too.", "The U lowers the filled states of the shell that it acts on and raises the empty ones, so these figures depend on its size.", "Densities of states are of both spins, and are converged to about 5%, except beside narrow peaks and in dips. Those at the Fermi level are averaged over about 0.1 eV, so beside a steep edge they take in its tail.", "The rest of the states lies in shells that aren't named, such as most elements' outer s, or in no orbital, as between the atoms. Most metals' empty p shells aren't projected on, so their neighbours' counts and shares take in part of that weight.", "The remaining notes are on the crystal's structure and ground state.", "r²SCAN+U can choose the wrong magnetic order, or give one to a crystal that really has none."], "caution": "The crystal's structure or ground state is in some doubt; see the notes after the results.", "structure": {"cell": {"a": 6.781, "b": 6.603, "c": 6.959, "beta": 95.63}, "sites": [["Ag", "2a", 0, 0, 0], ["Cu", "4i", 0.5052, 0, 0.7422], ["Pd", "2c", 0, 0, 0.5], ["F", "4i", 0.3116, 0, 0.5215], ["F", "4i", 0.3111, 0, 0.0287], ["F", "8j", 0.0059, 0.2126, 0.7362]], "relaxed_in": "r²SCAN+U (U = 3 eV on Cu)", "starting_structure": "a calculated one from the Alexandria database"}, "values": {"filled_shells": {"Ag 4d": {"electrons_per_atom": 9.4, "centre_eV": -2.69, "lower_mark_eV": -5.3, "upper_mark_eV": -1.1}, "Cu 3d": {"electrons_per_atom": 9.1, "centre_eV": -3.74, "lower_mark_eV": -6.2, "upper_mark_eV": -2.0}, "Pd 4d": {"electrons_per_atom": 8.2, "centre_eV": -1.97, "lower_mark_eV": -5.6, "upper_mark_eV": -0.6}, "F 2p": {"electrons_per_atom": 5.7, "centre_eV": -4.17, "lower_mark_eV": -6.1, "upper_mark_eV": -1.9}}, "states_at_the_fermi_level_per_eV_per_atom": 0.24, "mean_states_per_eV_per_atom_in_ranges_from_the_fermi_level": {"−1.5 to 0 eV": 0.55, "−0.3 to 0 eV": 0.21, "0 to 0.3 eV": 0.22, "0 to 1.5 eV": 0.056}, "shares_at_the_fermi_level_percent": {"F 2p": 36, "Pd 4d": 30, "Ag 4d": 26, "Cu 3d": 4, "the rest": 4}, "states_at_the_fermi_level_per_eV_per_atom_of_its_element": {"Ag 4d": 0.74, "Cu 3d": 0.059, "Pd 4d": 0.87, "F 2p": 0.13}}, "ground_state": {"method": "r²SCAN+U", "program": "our DFT code", "energy_above_hull_meV_per_atom": 50, "magnetic_order": "ferrimagnetic"}, "notes_on_the_results": {"notes": ["Within 1.5 eV of the Fermi level the density of states, per eV and atom and averaged over about 0.1 eV, is highest (0.94) at −0.80 eV. Within 1.5 eV of the Fermi level it is lowest (0.000) at +1.05 eV.", "The remaining notes are on the crystal's structure and ground state.", "The electrons with a U may settle in several states, and this is the lowest that a search found in this cell.", "The ground state's Fermi level lies about 0.4 eV below a gap of about 1.4 eV, with 1 hole between them for every 12 atoms.", "The crystal comes out as a metal with its U, which suits insulators: a U favours moments, and an order of charges or orbitals that would open a gap can be missed."]}, "run_times": {"this_property": ["Our DFT code, r²SCAN+U single point with density of states (12 atoms, 320 k-points, 1,960-point k-mesh for the density of states, spin-polarised): 87 s on 16 vCPUs (AMD EPYC)."]}}